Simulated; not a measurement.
{"formula": "ScCrB4", "space_group": "Pbam", "property": "Bader charges", "method": {"name": "r²SCAN, with Bader's analysis of the density", "program": "our DFT code", "known_error": "In our tests on over 100 crystals, our DFT code's and VASP's mean charges of an element differed by 0.01 e in the median, and by about 0.3 e at most, in perchlorates, where our DFT code's match a calculation with all the electrons."}, "notes": ["Sites are numbered by element in the order of the structure's list, and are given only where an element's atoms differ by 0.05 e or more.", "A Bader charge is not an oxidation state: in a salt it's usually smaller, and in an alloy it also counts how the atoms share the space.", "Our own script averages the atoms' charges, and gives any maximum of the density on a bond between two like atoms of a non-metal or metalloid to those atoms.", "Electrons between the atoms, as in an electride, count as an atom's unless the density has a maximum there.", "The remaining notes are on the crystal's structure and ground state.", "r²SCAN can give a metal moments that are too large, or that the real one lacks, and can choose the wrong order."], "values": {"mean_charges_e": {"Sc": 1.69, "Cr": 0.89, "B": -0.64}, "charges_of_unlike_sites_e": {"B1": -0.62, "B2": -0.74, "B3": -0.58, "B4": -0.63}, "mean_basin_volumes_Å3": {"Sc": 9.4, "Cr": 9.0, "B": 8.9}}, "structure": {"cell": {"a": 5.806, "b": 11.205, "c": 3.312}, "sites": [["Sc", "4g", 0.1259, 0.1507, 0], ["Cr", "4g", 0.1289, 0.4166, 0], ["B", "4h", 0.0217, 0.6944, 0.5], ["B", "4h", 0.1158, 0.5487, 0.5], ["B", "4h", 0.1334, 0.9682, 0.5], ["B", "4h", 0.2111, 0.8141, 0.5]], "relaxed_in": "r²SCAN", "starting_structure": "a calculated one from the Open Quantum Materials Database"}, "ground_state": {"method": "r²SCAN", "program": "our DFT code", "energy_above_hull_meV_per_atom": 0, "magnetic_order": "antiferromagnetic"}, "run_times": {"this_property": ["Our DFT code, r²SCAN single point with Bader charges (24 atoms, 396 k-points, spin-polarised): 1.8 min on 16 vCPUs (AMD EPYC)."]}}